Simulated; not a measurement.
{"formula": "C10H11NO3S", "space_group": "P-1", "property": "band gap under pressure", "method": {"name": "r²SCAN+rVV10, from cells of slightly less and more volume with the shape and atoms relaxed, at 0 K", "program": "dft", "known_error": "In our tests of r²SCAN on nine mostly stiff crystals without moments, the gap's dE/d ln V was on average 1.0 eV from the measured one and its dE/dP 7 meV per GPa, though a soft crystal's error per GPa can be many times that."}, "notes": ["Its molecules, chains or layers are only weakly bound to one another, so the modulus, and any slope per GPa, is rough.", "The remaining notes are on the crystal's structure and ground state.", "In a crystal of molecules, the gap in r²SCAN+rVV10 was typically 35 to 45% narrower than by G₀W₀ in our tests."], "values": {"gap_slope_with_pressure_meV_per_GPa": -97.9, "gap_slope_with_log_volume_eV": 1.27, "least_direct_gap_slope_with_log_volume_eV": 1.08, "hydrostatic_bulk_modulus_GPa": 13.0}, "structure": {"cell": {"a": 6.808, "b": 7.927, "c": 9.454, "alpha": 100.39, "beta": 94.48, "gamma": 104.95}, "sites": [["C", "2i", -0.0003, 0.0485, 0.1924], ["C", "2i", 0.1997, 0.4384, 0.8352], ["C", "2i", 0.2173, 0.9427, 0.8465], ["C", "2i", 0.2253, 0.3863, 0.6762], ["C", "2i", 0.2484, 0.5231, 0.5887], ["C", "2i", 0.253, 0.7025, 0.6448], ["C", "2i", 0.2657, 0.4704, 0.4419], ["C", "2i", 0.2688, 0.821, 0.5502], ["C", "2i", 0.2833, 0.5882, 0.3497], ["C", "2i", 0.2836, 0.7636, 0.405], ["H", "2i", 0.0147, 0.9181, 0.142], ["H", "2i", 0.0385, 0.0662, 0.3093], ["H", "2i", 0.0372, 0.4206, 0.8463], ["H", "2i", 0.1096, 0.1504, 0.1531], ["H", "2i", 0.2567, 0.9714, 0.9637], ["H", "2i", 0.2623, 0.3582, 0.8993], ["H", "2i", 0.2669, 0.3335, 0.4037], ["H", "2i", 0.2682, 0.9578, 0.5885], ["H", "2i", 0.3298, 0.0406, 0.805], ["H", "2i", 0.297, 0.8581, 0.334], ["H", "2i", 0.2999, 0.546, 0.237], ["O", "2i", 0.2212, 0.232, 0.6276], ["O", "2i", 0.2647, 0.7207, 0.048], ["O", "2i", 0.453, 0.3168, 0.0926], ["N", "2i", 0.2382, 0.7621, 0.7919], ["S", "2i", 0.3304, 0.6625, 0.9108]], "relaxed_in": "r²SCAN+rVV10", "starting_structure": "a measured one from the Crystallography Open Database"}, "ground_state": {"method": "r²SCAN+rVV10", "program": "dft", "energy_above_hull_meV_per_atom": 226, "band_gap_eV": 2.68, "magnetic_order": "none"}, "notes_on_the_results": {"notes": ["With 2% less and more volume (steps of 0.02 in ln V), and the shape and atoms relaxed, the pressure changes by +0.29 and −0.23 GPa, which is a bulk modulus of 13.0 GPa. Each 1% of volume changes a by 0.51%, b by 0.22% and c by 0.22%, and the angles too.", "The r²SCAN+rVV10 gap changes by −26 meV when squeezed and by +25 meV when stretched, so dE/d ln V is 1.27 eV and dE/dP is −97.9 meV per GPa.", "The least direct gap changes by −23 meV when squeezed and by +21 meV when stretched, so its dE/d ln V is 1.08 eV and its dE/dP is −83.4 meV per GPa.", "The remaining notes are on the crystal's structure and ground state.", "Its volume ends 7% smaller than in the measured structure from which it began. The calculation leaves out thermal and zero-point expansion."]}, "run_times": {"this_property": ["r²SCAN+rVV10 relaxation in a fixed cell, 11 runs (52 atoms, 80 k-points): from 21 s (1 step) to 2.5 min (10 steps) on 16 vCPUs, summing to 14 min.", "r²SCAN+rVV10 single point with band energies, 3 runs (52 atoms, 24 k-points): from 11 s (bands at 50 k-points) to 30 s (bands at 54 k-points) on 16 vCPUs, summing to 60 s.", "Together these used 4.1 vCPU-hours."]}}